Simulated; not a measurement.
{"formula": "Au4ZnBi", "space_group": "P4/mmm", "property": "plasma frequency and Fermi velocity", "method": {"name": "r²SCAN", "program": "The DFT code and BoltzTraP2 26.3.1", "known_error": "In our tests on 28 metals, its plasma frequencies missed the measured ones by 13% in the median and were mostly too high, most of all in the magnets Fe and FeSn, at 1.7 and 2.6 times the measured."}, "notes": ["BoltzTraP2 interpolated the bands from 1125 irreducible k-points. The sums over the Fermi surface are at 300 K, without spin–orbit coupling. The plasma frequency is Drude's, unscreened. All electrons are taken to have one mean free path λ, which isn't calculated. Correlations that make electrons heavier are left out."], "structure": {"cell": {"a": 3.287, "c": 10.567}, "sites": [["Au", "2g", 0, 0, 0.2961], ["Au", "2h", 0.5, 0.5, 0.1347], ["Zn", "1a", 0, 0, 0], ["Bi", "1d", 0.5, 0.5, 0.5]], "relaxed_in": "r²SCAN", "starting_structure": "a calculated one from the Alexandria database"}, "values": {"plasma_frequency_eV": 6.4, "rms_fermi_velocity_1e5_m_per_s": 10.0, "resistivity_times_mean_free_path_1e-16_ohm_m2": 12.5, "lowest_plasma_frequency_eV": 6.04, "highest_plasma_frequency_eV": 6.57, "resistivity_times_mean_free_path_along_best_axis_1e-16_ohm_m2": 12.2, "resistivity_times_mean_free_path_along_worst_axis_1e-16_ohm_m2": 13.3}, "ground_state": {"method": "r²SCAN", "program": "dft", "energy_above_hull_meV_per_atom": 100, "magnetic_order": "none"}, "notes_on_the_results": {"notes": ["The plasma frequency is 6.57 eV in the ab plane and 6.04 along c, with a root mean square of 6.40. On their own k-mesh, these sums have 0.30 states per eV and atom at the Fermi level.", "The resistivity times λ is 12.2 × 10⁻¹⁶ Ω m² in the ab plane and 13.3 along c, with a harmonic mean of 12.5."]}, "run_times": {"this_property": ["r²SCAN single point with band energies, 2 runs (6 atoms, 392 k-points): 20 s (bands at 72 k-points) and 30 s (bands at 180 k-points) on 4 vCPUs (Intel Xeon).", "r²SCAN single point with band energies, 5 runs (6 atoms, 392 k-points): from 7 s (bands at 320 k-points) to 30 s (bands at 1,125 k-points) on 16 vCPUs, summing to 83 s.", "BoltzTraP2, band interpolation and Boltzmann transport, 4 runs (6 atoms, 5 bands): from 9 s (180 irreducible k-points) to 18 s (1,125 irreducible k-points) on 4 vCPUs (AMD EPYC), summing to 50 s.", "Together these used 29 vCPU-minutes."]}}